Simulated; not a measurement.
{"formula": "Ti2NiPdSn2", "space_group": "Pm", "property": "orbital make-up of the electronic states", "method": {"name": "r²SCAN, with Löwdin's projections of the states", "program": "our DFT code", "known_error": "In our tests on 61 crystals, our DFT code and VASP agreed within 0.05 eV on a centre and 1 point on a share nine times in ten, but another choice of orbitals often changes a share by 10 to 60% of itself, and typically moves a centre by 0.1 eV, or by 0.3 for an early metal's d and 0.7 for a metal's p."}, "notes": ["Our DFT code projects the states on free atoms' orbitals, made orthogonal by Löwdin's method, and our own script averages over energy, so counts and shares are approximate.", "A shell's centre is the mean energy of the middle 80% of its filled states, over all its element's atoms, and its marks are the means around their 10% and 90% points. Its count includes its share of the bonds, so a formally empty shell has one too.", "Energies are from the valence-band top, and states are counted down to −12 eV, or −17 for Ti 3d, Sn 5s and Sn 5p. A shell may have gaps between its marks, so its centre is a mean and needn't be a level. Weight in a distant band can pull a mark far out, and the centre too.", "The shares of the highest filled and the lowest empty state are means over any states that are degenerate with them. Those within 0.3 eV can differ, since a flatter band nearby can outweigh that state.", "The rest of the states lies in shells that aren't named, such as most elements' outer s, or in no orbital, as between the atoms. Most metals' empty p shells aren't projected on, so their neighbours' counts and shares take in part of that weight.", "These states are calculated without spin–orbit coupling, which would split Sn 5p.", "The remaining notes are on the crystal's structure and ground state.", "In an intermetallic compound, boride, carbide or silicide of a transition metal, the gap in r²SCAN can be too wide as well as too narrow."], "structure": {"cell": {"a": 7.41, "b": 4.264, "c": 14.17, "beta": 99.78}, "sites": [["Ti", "1a", 0, 0, 0], ["Ti", "1a", 0.2419, 0, 0.7488], ["Ti", "1a", 0.4896, 0, 0.489], ["Ti", "1a", 0.752, 0, 0.249], ["Ti", "1b", 0.2381, 0.5, 0.2474], ["Ti", "1b", 0.4841, 0.5, 0.9954], ["Ti", "1b", 0.7409, 0.5, 0.7454], ["Ti", "1b", 0.9909, 0.5, 0.4886], ["Ni", "1a", 0.0569, 0, 0.1856], ["Ni", "1a", 0.3018, 0, 0.9348], ["Ni", "1a", 0.8061, 0, 0.4287], ["Ni", "1b", 0.3024, 0.5, 0.4283], ["Pd", "1a", 0.5531, 0, 0.6818], ["Pd", "1b", 0.0536, 0.5, 0.6827], ["Pd", "1b", 0.5564, 0.5, 0.1845], ["Pd", "1b", 0.8056, 0.5, 0.9351], ["Sn", "1a", 0.1193, 0, 0.37], ["Sn", "1a", 0.3597, 0, 0.1199], ["Sn", "1a", 0.6077, 0, 0.8733], ["Sn", "1a", 0.8641, 0, 0.6113], ["Sn", "1b", 0.1247, 0.5, 0.874], ["Sn", "1b", 0.3623, 0.5, 0.6112], ["Sn", "1b", 0.6187, 0.5, 0.3744], ["Sn", "1b", 0.8779, 0.5, 0.1253]], "relaxed_in": "r²SCAN", "starting_structure": "a calculated one from the Open Quantum Materials Database"}, "values": {"filled_shells": {"Ti 3d": {"electrons_per_atom": 2.8, "centre_eV": -1.65, "lower_mark_eV": -4.6, "upper_mark_eV": -0.4}, "Ni 3d": {"electrons_per_atom": 8.8, "centre_eV": -2.36, "lower_mark_eV": -3.2, "upper_mark_eV": -1.3}, "Pd 4d": {"electrons_per_atom": 9.2, "centre_eV": -4.07, "lower_mark_eV": -5.0, "upper_mark_eV": -2.8}, "Sn 5s": {"electrons_per_atom": 1.4, "centre_eV": -7.76, "lower_mark_eV": -9.0, "upper_mark_eV": -3.4}, "Sn 5p": {"electrons_per_atom": 3.2, "centre_eV": -2.7, "lower_mark_eV": -5.0, "upper_mark_eV": -0.7}}, "shares_within_0.3_eV_of_the_valence_band_top_percent": {"Ti 3d": 78, "Sn 5p": 12, "Ni 3d": 3, "Pd 4d": 1, "the rest": 5}, "shares_within_0.3_eV_of_the_conduction_band_bottom_percent": {"Ti 3d": 59, "Ni 3d": 19, "Sn 5p": 13, "Pd 4d": 6, "the rest": 3}, "shares_of_the_highest_filled_state_percent": {"Ti 3d": 86, "Sn 5p": 5, "Ni 3d": 2, "the rest": 6}, "shares_of_the_lowest_empty_state_percent": {"Ti 3d": 55, "Ni 3d": 24, "Sn 5p": 14, "Pd 4d": 6, "the rest": 2}}, "ground_state": {"method": "r²SCAN", "program": "our DFT code", "energy_above_hull_meV_per_atom": 12, "magnetic_order": "none"}, "run_times": {"this_property": ["Our DFT code, r²SCAN single point with density of states (24 atoms, 84 k-points, 416-point k-mesh for the density of states): 3.5 min on 16 vCPUs (AMD EPYC)."]}}